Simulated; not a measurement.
{"formula": "RuAl2", "space_group": "Fddd", "property": "point defect", "of": {"defect": "C on Al's site"}, "method": {"name": "r²SCAN supercell at one k-point, searched from several starting structures in PBEsol, corrected for its size, and set against HSE06's band edges", "program": "VASP 6.6.1, with our DFT code for the band edges and the permittivity, and pydefect 0.10.1 for the correction", "known_error": "Twenty donors' levels were 0.15 eV from measured ones on average, but the seven deeper than 0.1 eV were 0.4 off and the worst 1.4; formation energies were 0.5 eV off for Schottky and Frenkel pairs, nearly all in halides, and a like calculation of neutral oxygen vacancies was 0.8 eV off."}, "notes": ["Charges from +1 to −3 were calculated, in a supercell of 72 atoms whose images lie 9.9 Å apart. There, at one mean-value k-point, away from Γ, VASP relaxed 21 defect structures with PBEsol, and then, with r²SCAN, the best at each charge that the defect held. A relaxation stops, often at its first step in the second functional, once it is predicted to gain under 4 meV more in the first or 8 meV in the second, and that gain is counted. One that runs out of steps may have up to 50 meV left. The size correction (after Kumagai and Oba) uses a static permittivity of 31 to 59 by axis.", "Only the nearest neighbours are listed, so longer bonds may be left out.", "The remaining notes are on the crystal's structure and ground state.", "In an intermetallic compound, boride, carbide or silicide of a transition metal, the gap in r²SCAN can be too wide as well as too narrow."], "caution": "Some of these results are doubtful; see the notes after them.", "values": {"host_band_gap_eV": 0.59, "stable_charges": [0, -1, -2], "further_charges_may_be_stable": true, "transition_levels": [{"charges": "0/-1", "above_valence_band_eV": null, "below_conduction_band_eV": null}, {"charges": "-1/-2", "above_valence_band_eV": 0.37, "below_conduction_band_eV": 0.22}], "formation_energy_with_fermi_level_at_valence_band_top_eV": {"+1": 4.05, "0": null, "-1": 3.92, "-2": 4.29, "-3": 5.17}, "formation_energy_with_fermi_level_in_mid_gap_eV": 3.62, "growth_for_these_energies": {"favours_the_defect": "most", "chemical_potentials_from_elements_at_0_K_eV": {"C": 0.0, "Al": -0.78}, "in_equilibrium_with": ["elemental C", "solid Ru₂Al₃ from the Materials Project"]}, "unpaired_electrons": {"-1": 0, "-2": 1}, "capture_of_a_carrier": {"charge_before": -2, "captures": "hole", "zero_phonon_line_eV": 0.37, "relaxation_energy_eV": 0.12, "mean_phonon_energy_meV": null, "huang_rhys_factor": null, "classical_barrier_to_nonradiative_capture_eV": null, "emission_peak_if_radiative_eV": 0.25, "emission_width_at_300_K_eV": 0.19}}, "structure": {"origin_choice": 2, "cell": {"a": 4.707, "b": 7.979, "c": 8.783}, "sites": [["Ru", "8a", 0.125, 0.125, 0.125], ["Al", "16f", 0.125, 0.454, 0.125]], "relaxed_in": "r²SCAN", "starting_structure": "a calculated one from the Materials Project"}, "ground_state": {"method": "r²SCAN", "program": "our DFT code", "energy_above_hull_meV_per_atom": 0, "magnetic_order": "none"}, "notes_on_the_results": {"notes": ["Aligned by the mean electrostatic potential, HSE06's valence-band top lies 0.25 eV below r²SCAN's, and its conduction-band bottom 0.16 eV above r²SCAN's, whose gap is 0.18 eV with the supercell's settings. Unless it is said below, a deep level stays put while those edges move, so its depth changes by that edge's shift.", "The level (0/−1) isn't settled: at a charge of 0, not every starting structure settled in the search for a distortion that traps its hole. It isn't known whether the defect can turn positive.", "At a charge of −1, it has 2 Ru at 1.97 to 2.03 Å and 4 Al at 2.09 to 2.73 Å, where Al had 5 Ru at 2.57 to 2.72 Å and 5 Al at 2.60 to 2.73 Å (of which 3 Ru are now 3.33 to 3.79 Å away and 2 Al are now 2.83 to 3.38 Å away), and lies 1.2 Å off the site. At a charge of −2, with one unpaired electron and 47% of the atoms' spin on one Ru and one C, it has 2 Ru at 2.00 to 2.09 Å and 4 Al at 2.06 to 2.73 Å, where Al had 5 Ru at 2.57 to 2.72 Å and 5 Al at 2.60 to 2.73 Å (of which 3 Ru are now 3.31 to 3.81 Å away and 2 Al are now 2.81 to 3.39 Å away), and lies 1.2 Å off the site.", "At a charge of +1 it or the atoms near it can rearrange, but the best such structure that was found misses being stable by 0.14 eV where it comes nearest: it has 4 Ru at 2.10 to 2.75 Å and 4 Al at 2.24 to 2.74 Å, where Al had 5 Ru at 2.57 to 2.72 Å and 5 Al at 2.60 to 2.73 Å (of which 1 Ru is now 3.32 Å away and 1 Al is now 2.95 Å away), and lies 0.5 Å off the site.", "At a charge of −2 the defect can capture a hole from the valence-band top, which frees 0.37 eV. The atoms then move, by 0.8 amu^½ Å in mass-weighted distance, and give 0.12 eV to phonons, so the emission peaks at 0.25 eV. Of that relaxation, 0.05 eV is the correction for the cell's size, mostly for the ions' polarisation beyond it. The motion and its forces are only those within the cell. They relax too little within the cell for the phonons' energy to be told from noise, but by a classical estimate the band is 0.19 eV wide at half its height at 300 K. As it came, that energy is 40 meV, for a Huang–Rhys factor of 3.1, which is only for information. The two states' parabolas cross 0.12 eV up, which is the classical barrier to capture without light. Any error in HSE06's gap passes into these energies. With so little relaxation the barrier can't be told from noise either. In our tests in GaN, this method's emission peaks were 0.15 to 0.9 eV too low.", "That near the conduction-band bottom, and at so high a charge, (−1/−2) may not lie in the gap at all, given the error of the correction for the cell's size.", "These further numbers aren't settled. A state at a charge of 0 isn't counted, since a carrier might trap itself more deeply. If it is counted, then by r²SCAN's own states, at +1, 0, −1, −2 and −3, (0/−1) lies 0.01 eV inside the valence band.", "These numbers aren't settled, and are only for information. With the Fermi level at the valence-band top, the formation energy came out at 3.91 eV or less at a charge of 0. A bound isn't a run's energy, but that of the next charge with a weakly bound carrier added."]}, "run_times": {"this_property": ["Our DFT code, r²SCAN single point (6 atoms, 5×5×5 k-mesh): 5 s on 4 vCPUs (AMD EPYC).", "Our DFT code, HSE06 single point with band energies (6 atoms, 180 k-points, bands at 7 k-points): 73 s on 16 vCPUs (AMD EPYC).", "Our DFT code, r²SCAN single point with band energies (6 atoms, 256 k-points, bands at 4 k-points): 7 s on 4 vCPUs (AMD EPYC).", "Our DFT code, r²SCAN DFPT Γ-point phonons, permittivity and Born charges with their ground state (6 atoms, 256 k-points, further k-points of its own for the field's response): 17 s on 16 vCPUs (AMD EPYC).", "pydefect, finite-size charge corrections, 25 runs: 2 to 3 s each on 4 vCPUs (AMD EPYC), summing to 62 s.", "Its runs, timed or not, include those on the perfect crystal, and any on an element, but not those behind its hull of competing phases."]}}